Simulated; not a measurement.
{"formula": "Sc14ZrTi", "space_group": "Amm2", "property": "plasma frequency and Fermi velocity", "method": {"name": "r²SCAN", "program": "The DFT code and BoltzTraP2 26.3.1", "known_error": "In our tests on 28 metals, its plasma frequencies missed the measured ones by 13% in the median and were mostly too high, most of all in the magnets Fe and FeSn, at 1.7 and 2.6 times the measured."}, "notes": ["BoltzTraP2 interpolated the bands from 1688 irreducible k-points. The sums over the Fermi surface are at 300 K, without spin–orbit coupling. The plasma frequency is Drude's, unscreened. All electrons are taken to have one mean free path λ, which isn't calculated. Correlations that make electrons heavier are left out.", "These are the figures of the magnetic order that is given, and can change much with that order.", "The remaining notes are on the crystal's structure and ground state.", "r²SCAN can give a metal moments that are too large, or that the real one lacks, and can choose the wrong order."], "values": {"plasma_frequency_eV": 1.8, "rms_fermi_velocity_1e5_m_per_s": 1.87, "resistivity_times_mean_free_path_1e-16_ohm_m2": 31.2, "lowest_plasma_frequency_eV": 1.75, "highest_plasma_frequency_eV": 1.82, "resistivity_times_mean_free_path_along_best_axis_1e-16_ohm_m2": 29.0, "resistivity_times_mean_free_path_along_worst_axis_1e-16_ohm_m2": 35.0, "spin_polarisation_of_current_percent": 30}, "structure": {"cell": {"a": 10.481, "b": 6.529, "c": 11.369}, "sites": [["Sc", "2a", 0, 0, 0], ["Sc", "2a", 0, 0, 0.5003], ["Sc", "4c", 0.2536, 0, 0.1652], ["Sc", "4c", 0.258, 0, 0.6634], ["Sc", "4d", 0, 0.2493, 0.7501], ["Sc", "4e", 0.5, 0.247, 0.2511], ["Sc", "8f", 0.2587, 0.248, 0.4184], ["Zr", "2b", 0.5, 0, 0.0016], ["Ti", "2b", 0.5, 0, 0.4987]], "relaxed_in": "r²SCAN", "starting_structure": "a calculated one from the Alexandria database"}, "ground_state": {"method": "r²SCAN", "program": "dft", "energy_above_hull_meV_per_atom": 25, "magnetic_order": "ferrimagnetic"}, "notes_on_the_results": {"notes": ["The plasma frequency is 1.82 eV along a, 1.82 along b and 1.75 along c, with a root mean square of 1.80.", "The resistivity times λ is 29.0 × 10⁻¹⁶ Ω m² along a, 30.4 along b and 35.0 along c, with a harmonic mean of 31.2.", "The mean plasma frequency is 1.45 eV for the majority spin and 1.07 eV for the minority spin, which add in squares. In these sums the two spins have 0.42 and 0.44 states per eV and atom, with root-mean-square velocities of 2.15 and 1.54 × 10⁵ m/s. With one relaxation time, the current's spin polarisation is 30%, in favour of the majority spin."]}, "run_times": {"this_property": ["r²SCAN single point with band energies, 12 runs (16 atoms, 600 k-points, spin-polarised): from 1.8 min (bands at 40 k-points) to 4.2 min (bands at 563 k-points) on 16 vCPUs (AMD EPYC), summing to 36 min.", "BoltzTraP2, band interpolation and Boltzmann transport, 5 runs (16 atoms, 28 bands): from 5 s (40 irreducible k-points) to 26 s (1,688 irreducible k-points) on 4 vCPUs (AMD EPYC), summing to 49 s.", "Together these used 9.6 vCPU-hours."]}}